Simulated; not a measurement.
{"formula": "C10H12CuN6S2", "space_group": "P2_1/c", "property": "effective masses", "method": {"name": "r²SCAN+rVV10 without spin–orbit coupling or phonons, as the bare bands' conductivity masses, averaged over each edge's carriers at 300 K", "program": "The DFT code and BoltzTraP2 26.3.1", "known_error": "We have no test on magnets or on crystals of molecules or on bands as narrow as its electrons', whose masses depend strongly on the functional, and whose real carriers often hop as small polarons."}, "notes": ["A carrier's mass is the harmonic mean over directions.", "The distance to the next band is the least at one k-point, among the states within 0.1 eV of the edge.", "A density-of-states mass is that of one band with both spins which would hold as many carriers.", "The moments are held in their order, which a real crystal may have lost at 300 K. Another order, even of nearly the same energy, can halve or double a heavy mass.", "Values are capped at 50 mₑ. A heavier mass is only rough, and the interpolation's noise can make it far too light.", "Coordinates of k are in the reciprocal axes of the conventional cell.", "The remaining notes are on the crystal's structure and ground state.", "Without a U, the gap in r²SCAN+rVV10 of a compound with moments on an open d shell can be several times too narrow.", "r²SCAN+rVV10 can choose the wrong magnetic order, or give one to a crystal that really has none."], "caution": "Some of these results are doubtful; see the notes after them.", "values": {"electron_mass_mₑ": 23, "electron_masses_by_direction_mₑ": {"along [10−1]": 8.0, "at 24° from [101]": "over 50", "along b": "over 50"}, "electron_density_of_states_mass_mₑ": 11, "effective_density_of_conduction_states_at_300_K_per_cm3": 9.7e+20, "conduction_bottom_at": "zone-boundary point k = (0, 0, 0.5)", "distance_to_the_next_conduction_band_of_its_spin_eV": 0.0, "distance_to_the_conduction_bottom_of_the_other_spin_eV": 2.71, "hole_mass_mₑ": 2.2, "hole_masses_by_direction_mₑ": {"along a": 0.75, "along b": "over 50", "normal to the ab plane": "over 50"}, "hole_density_of_states_mass_mₑ": 4.2, "effective_density_of_valence_states_at_300_K_per_cm3": 2.1e+20, "valence_top_at": "zone-boundary point k = (0.5, 0, 0)", "distance_to_the_next_valence_band_of_its_spin_eV": 0.0, "distance_to_the_valence_top_of_the_other_spin_eV": 0.16}, "structure": {"cell": {"a": 5.56, "b": 14.241, "c": 8.328, "beta": 93.41}, "sites": [["Cu", "2a", 0, 0, 0], ["C", "4e", 0.0975, 0.1045, 0.3066], ["C", "4e", 0.1234, 0.1856, 0.5723], ["C", "4e", 0.2189, 0.589, 0.0504], ["C", "4e", 0.2571, 0.5419, 0.1925], ["C", "4e", 0.4442, 0.1182, 0.9392], ["N", "4e", 0.0063, 0.128, 0.4468], ["N", "4e", 0.0577, 0.5518, 0.2811], ["N", "4e", 0.2762, 0.0808, 0.9903], ["H", "4e", 0.0229, 0.2508, 0.5832], ["H", "4e", 0.1299, 0.1475, 0.6859], ["H", "4e", 0.273, 0.1263, 0.2724], ["H", "4e", 0.3056, 0.2016, 0.5398], ["H", "4e", 0.3274, 0.5989, 0.9487], ["H", "4e", 0.413, 0.5029, 0.2367], ["S", "4e", 0.3268, 0.6693, 0.6327]], "relaxed_in": "r²SCAN+rVV10", "starting_structure": "a measured one from the Crystallography Open Database"}, "ground_state": {"method": "r²SCAN+rVV10", "program": "dft", "energy_above_hull_meV_per_atom": 213, "magnetic_order": "ferromagnetic", "kind_of_order_is_decided_in_this_method": false}, "notes_on_the_results": {"notes": ["Electrons, whose edge lies at the zone-boundary point k = (0, 0, 0.5): 8.03 mₑ along [10−1], 190 at 24° from [101] and 400 along b, with a harmonic mean of 22.7. Their density-of-states mass, that of one band with both spins which would hold as many carriers as all their valleys do, is 11.4 mₑ. Two bands of one spin meet at the edge, to within 5 meV. The other spin's edge lies about 2.71 eV higher.", "Holes, whose edge lies at the zone-boundary point k = (0.5, 0, 0): 0.75 mₑ along a, 95 along b and 330 normal to the ab plane, with a harmonic mean of 2.22. Their density-of-states mass, that of one band with both spins which would hold as many carriers as all their valleys do, is 4.17 mₑ. At the edge's own wavevector, the next band of its spin lies 0.02 eV lower. Among the states within 0.1 eV of the edge, that vertical distance falls to zero. The other spin's edge lies about 0.16 eV lower.", "The gap of these bands, 1.55 eV, is well under HSE06's, 3.37, but HSE06 can overstate the gaps of such compounds, so either may be the nearer.", "The remaining notes are on the crystal's structure and ground state.", "Its volume ends 9% smaller than in the measured structure from which it began. The calculation leaves out thermal and zero-point expansion.", "The magnetic order is undecided, since the lowest states are too close to rank with confidence."]}, "run_times": {"this_property": ["r²SCAN+rVV10 single point with band energies, 5 runs (62 atoms, 60 k-points, spin-polarised): from 1.7 min (bands at 249 k-points) to 3.4 min (bands at 320 k-points) on 16 vCPUs (Intel Xeon), summing to 12 min.", "BoltzTraP2, band interpolation and Boltzmann transport (62 atoms, 16 bands, 485 irreducible k-points): 6 s on 4 vCPUs (AMD EPYC).", "Together these used 3.2 vCPU-hours."]}}